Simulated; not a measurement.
{"series": "Mn on Zn's site in different crystals, at a charge of +1, as a scatterer of heat", "what_changes": "the host, in order of its own conductivity", "about": "These values are gathered from the members' own records, and the series may have further members that aren't given here. A pair of members is compared in the methods that have both. The methods disagree on it if two put it in opposite orders, each by more than any stated margin, and it's otherwise too close to tell if one is within that margin. Signs are counted likewise. A percentage is null where the mean size is within the margin. Agreement between methods doesn't show that they're right.", "quantities": [{"quantity": "the thermal resistivity that 1e20 defects per cm³ add at 300 K, in m K/kW", "methods_and_checks": ["Each value is from VASP's force constants in that method, our T-matrix for one defect, and phono3py's Boltzmann equation, with our own sum over the three lowest branches. HSE06 and PBEsol take part of their force constants from r²SCAN, so the three aren't independent. Scattering by free carriers is left out, and for dopants that give them the measured added resistivity is typically four times r²SCAN's. For other impurities r²SCAN's is typically off by a factor of 1.6, either way. Both missed our pass mark of 1.5. Defects nearly always lower the conductivity, so the tally of signs says little here."], "members": [{"member": "ordered InGaZnO4", "r²SCAN": 3.91, "HSE06": 3.91, "PBEsol": 4.75}, {"member": "ZnO", "r²SCAN": 7.57, "HSE06": 8.31, "PBEsol": 7.99}], "agreement": {"all methods": {"on_each_member's_sign": {"agree": 2, "disagree": 0}, "on_each_pair's_order": {"agree": 1, "disagree": 0}}, "HSE06 against r²SCAN": {"on_each_member's_sign": {"agree": 2, "disagree": 0}, "on_each_pair's_order": {"agree": 1, "disagree": 0}, "mean_difference": 0.37, "mean_absolute_difference_as_percent_of_the_mean_size": 6.4, "mean_absolute_difference_in_changes_between_members_as_percent_of_their_mean_size": 20.2}, "PBEsol against r²SCAN": {"on_each_member's_sign": {"agree": 2, "disagree": 0}, "on_each_pair's_order": {"agree": 1, "disagree": 0}, "mean_difference": 0.63, "mean_absolute_difference_as_percent_of_the_mean_size": 11.0, "mean_absolute_difference_in_changes_between_members_as_percent_of_their_mean_size": 11.5}}}, {"quantity": "the fall in the conductivity, as a mean over directions, at 300 K with 1e20 defects per cm³, in per cent", "methods_and_checks": ["Each value is from VASP's force constants in that method, our T-matrix for one defect, and phono3py's Boltzmann equation, with our own sum over the three lowest branches. HSE06 and PBEsol take part of their force constants from r²SCAN, so the three aren't independent. Scattering by free carriers is left out, and for dopants that give them the measured added resistivity is typically four times r²SCAN's. For other impurities r²SCAN's is typically off by a factor of 1.6, either way. Both missed our pass mark of 1.5. Defects nearly always lower the conductivity, so the tally of signs says little here."], "members": [{"member": "ordered InGaZnO4", "r²SCAN": 8.8, "HSE06": 9.1, "PBEsol": 10.0}, {"member": "ZnO", "r²SCAN": 25.7, "HSE06": 30.0, "PBEsol": 26.0}], "agreement": {"margin": 1.0, "all methods": {"on_each_member's_sign": {"agree": 2, "disagree": 0}, "on_each_pair's_order": {"agree": 1, "disagree": 0}}, "HSE06 against r²SCAN": {"on_each_member's_sign": {"agree": 2, "disagree": 0}, "on_each_pair's_order": {"agree": 1, "disagree": 0}, "mean_difference": 2.3, "mean_absolute_difference_as_percent_of_the_mean_size": 13.3, "mean_absolute_difference_in_changes_between_members_as_percent_of_their_mean_size": 23.7}, "PBEsol against r²SCAN": {"on_each_member's_sign": {"agree": 2, "disagree": 0}, "on_each_pair's_order": {"agree": 1, "disagree": 0}, "mean_difference": 0.75, "mean_absolute_difference_as_percent_of_the_mean_size": 4.3, "mean_absolute_difference_in_changes_between_members_as_percent_of_their_mean_size": 5.3}}}, {"quantity": "the guest's mean stiffness against being moved alone, as a change in per cent from that of the atom that it replaces", "methods_and_checks": ["Each value is from VASP's force constants in that method, our T-matrix for one defect, and phono3py's Boltzmann equation, with our own sum over the three lowest branches. HSE06 and PBEsol take part of their force constants from r²SCAN, so the three aren't independent. Scattering by free carriers is left out, and for dopants that give them the measured added resistivity is typically four times r²SCAN's. For other impurities r²SCAN's is typically off by a factor of 1.6, either way. Both missed our pass mark of 1.5."], "members": [{"member": "ordered InGaZnO4", "r²SCAN": 55.0, "HSE06": 56.0, "PBEsol": 52.0}, {"member": "ZnO", "r²SCAN": 20.0, "HSE06": 32.0, "PBEsol": 25.0}], "agreement": {"margin": 2.0, "all methods": {"on_each_member's_sign": {"agree": 2, "disagree": 0}, "on_each_pair's_order": {"agree": 1, "disagree": 0}}, "HSE06 against r²SCAN": {"on_each_member's_sign": {"agree": 2, "disagree": 0}, "on_each_pair's_order": {"agree": 1, "disagree": 0}, "mean_difference": 6.5, "mean_absolute_difference_as_percent_of_the_mean_size": 17.3, "mean_absolute_difference_in_changes_between_members_as_percent_of_their_mean_size": 31.4}, "PBEsol against r²SCAN": {"on_each_member's_sign": {"agree": 2, "disagree": 0}, "on_each_pair's_order": {"agree": 1, "disagree": 0}, "mean_difference": 1.0, "mean_absolute_difference_as_percent_of_the_mean_size": 10.7, "mean_absolute_difference_in_changes_between_members_as_percent_of_their_mean_size": 22.9}}}]}